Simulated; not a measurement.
{"formula": "Na2PdAuIn4", "space_group": "Amm2", "property": "orbital make-up of the electronic states", "method": {"name": "r²SCAN, with Löwdin's projections of the states", "program": "our DFT code", "known_error": "In our tests on 61 crystals, our DFT code and VASP agreed within 0.05 eV on a centre and 1 point on a share nine times in ten, but another choice of orbitals often changes a share by 10 to 60% of itself, and typically moves a centre by 0.1 eV, or by 0.3 for an early metal's d and 0.7 for a metal's p."}, "notes": ["Our DFT code projects the states on free atoms' orbitals, made orthogonal by Löwdin's method, and our own script averages over energy, so counts and shares are approximate.", "A shell's centre is the mean energy of the middle 80% of its filled states, over all its element's atoms, and its marks are the means around their 10% and 90% points. Its count includes its share of the bonds, so a formally empty shell has one too.", "Energies are from the Fermi level, and states are counted down to −12 eV, or −17 for In 5s and In 5p. A shell may have gaps between its marks, so its centre is a mean and needn't be a level. Weight in a distant band can pull a mark far out, and the centre too.", "Densities of states are of both spins, and are converged to about 5%, except beside narrow peaks and in dips. Those at the Fermi level are averaged over about 0.1 eV, so beside a steep edge they take in its tail.", "The rest of the states lies in shells that aren't named, such as most elements' outer s, or in no orbital, as between the atoms. Most metals' empty p shells aren't projected on, so their neighbours' counts and shares take in part of that weight.", "These states are calculated without spin–orbit coupling, which would split Au 5d and In 5p."], "values": {"filled_shells": {"Pd 4d": {"electrons_per_atom": 9.4, "centre_eV": -3.01, "lower_mark_eV": -4.0, "upper_mark_eV": -2.0}, "Au 5d": {"electrons_per_atom": 9.6, "centre_eV": -4.96, "lower_mark_eV": -5.9, "upper_mark_eV": -4.0}, "In 5s": {"electrons_per_atom": 1.2, "centre_eV": -5.55, "lower_mark_eV": -8.1, "upper_mark_eV": -1.6}, "In 5p": {"electrons_per_atom": 2.2, "centre_eV": -2.79, "lower_mark_eV": -6.6, "upper_mark_eV": -0.4}}, "states_at_the_fermi_level_per_eV_per_atom": 0.36, "mean_states_per_eV_per_atom_in_ranges_from_the_fermi_level": {"−1.5 to 0 eV": 0.36, "−0.3 to 0 eV": 0.35, "0 to 0.3 eV": 0.34, "0 to 1.5 eV": 0.29}, "shares_at_the_fermi_level_percent": {"In 5p": 70, "In 5s": 11, "Pd 4d": 6, "Au 5d": 2, "the rest": 10}, "states_at_the_fermi_level_per_eV_per_atom_of_its_element": {"Pd 4d": 0.19, "Au 5d": 0.071, "In 5s": 0.079, "In 5p": 0.51}}, "structure": {"cell": {"a": 8.018, "b": 4.395, "c": 10.25}, "sites": [["Na", "2a", 0, 0, 0], ["Na", "2b", 0.5, 0, 0.1328], ["Pd", "2a", 0, 0, 0.2839], ["Au", "2b", 0.5, 0, 0.8468], ["In", "4c", 0.1911, 0, 0.7078], ["In", "4c", 0.2965, 0, 0.4217]], "relaxed_in": "r²SCAN", "starting_structure": "a calculated one from the Open Quantum Materials Database"}, "ground_state": {"method": "r²SCAN", "program": "our DFT code", "energy_above_hull_meV_per_atom": 3, "magnetic_order": "none"}, "notes_on_the_results": {"notes": ["Within 1.5 eV of the Fermi level the density of states, per eV and atom and averaged over about 0.1 eV, is highest (0.42) at −0.55 eV. Within 1.5 eV of the Fermi level it is lowest (0.26) at +0.90 eV."]}, "run_times": {"this_property": ["Our DFT code, r²SCAN single point with density of states (8 atoms, 405 k-points, 2,048-point k-mesh for the density of states): 45 s on 16 vCPUs (Intel Xeon)."]}}